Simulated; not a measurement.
{"formula": "Sr2CuO2I2", "space_group": "I4/mmm", "property": "magnetic ordering temperature, exchange couplings and magnons", "method": {"name": "r²SCAN linear response, with a classical Monte Carlo", "program": "The DFT code and UppASD 6.0.2"}, "notes": ["The spins are turned slightly, with all the electrons free to relax, and the energy is mapped on E = −Σ J e·e over pairs of unit vectors, so a positive J favours parallel spins.", "The response leaves out the U with which the crystal was relaxed.", "The Curie–Weiss temperature is much rougher than an ordering temperature, and can have the wrong sign where couplings compete.", "A coupling's neighbours are the number of such pairs that an atom of its first site has, on average.", "With the same couplings, quantum spins S would have mean-field and Curie–Weiss temperatures (S + 1)/S times as large as these classical ones.", "The values leave out spin–orbit coupling.", "The remaining notes are on the crystal's structure and ground state.", "In our tests on ten oxides and oxychlorides of divalent Cu, the gap in r²SCAN with a U missed measured ones by 0.4 eV on average, and was from 1.0 too narrow to 0.4 too wide.", "With spin–orbit coupling a gap in r²SCAN+U+rVV10 is usually too narrow, so it needn't be nearer the real one than the gap without.", "r²SCAN+U+rVV10 can choose the wrong magnetic order, or give one to a crystal that really has none."], "caution": "Some of these results are doubtful; see the notes after them.", "structure": {"cell": {"a": 4.03, "c": 19.755}, "sites": [["Sr", "4e", 0, 0, 0.417], ["Cu", "2a", 0, 0, 0], ["O", "4c", 0, 0.5, 0], ["I", "4e", 0, 0, 0.1702]], "relaxed_in": "r²SCAN+U+rVV10 (U = 3 eV on Cu)", "starting_structure": "a calculated one from the Materials Project"}, "values": {"neel_temperature_K": 190, "mean_field_temperature_K": 391, "curie_weiss_temperature_K": -275, "model_keeps_the_order": true, "magnon_bandwidth_meV": 418, "fastest_magnon_speed_km_per_s": 140, "mean_spins_with_what_they_induce_μB": {"Cu": 0.66}, "chief_couplings": [{"pair": "Cu–Cu", "distance_Å": 4.03, "neighbours": 4, "spins": "opposed", "J_meV": -19.5}, {"pair": "Cu–Cu", "distance_Å": 5.7, "neighbours": 4, "spins": "parallel", "J_meV": 6.5}, {"pair": "Cu–Cu", "distance_Å": 8.06, "neighbours": 4, "spins": "parallel", "J_meV": -3.2}, {"pair": "Cu–Cu", "distance_Å": 9.01, "neighbours": 8, "spins": "opposed", "J_meV": -1.2}]}, "ground_state": {"method": "r²SCAN+U+rVV10", "program": "dft", "energy_above_hull_meV_per_atom": 0, "magnetic_order": "antiferromagnetic"}, "notes_on_the_results": {"notes": ["In this calculation it is an insulator.", "All of one atom's couplings add up to: Cu +101 meV. In such a sum each counts as positive where it favours this order. The model fades them out between 7 and 14 Å, and each sum is of the faded ones, though the chief couplings are given whole. In the model, parallel spins lie 86 meV per spin above this order, with the structure held.", "In the model this order is stable against every small turn, so no spiral, canting or other order lies lower.", "In one direction its order has next to no stiffness, since its layers or chains are hardly coupled or since couplings cancel, and a lone layer or chain of such spins never quite orders. So the Monte Carlo's figure is only an estimate: the temperature at which the order spreads across the finite sample that was simulated, or across one of its layers. Whether and where the real crystal orders would depend on its anisotropy and on quantum fluctuations, which are left out.", "The magnons are from linear spin-wave theory without anisotropy. The long waves' speed in the slowest direction couldn't be settled.", "The response is on a k-mesh of 100 points, with a smearing of 0.05 eV.", "On Cu, r²SCAN's magnons are probably too high, as Sr₂CuO₂Cl₂'s are by nearly half."]}, "run_times": {"this_property": ["r²SCAN single point (14 atoms, 48 k-points, spin-polarised, light settings): 56 s on 4 vCPUs (AMD EPYC).", "r²SCAN single point with exchange couplings (14 atoms, 100 k-points, spin-polarised): 1.7 min on 16 vCPUs (Intel Xeon).", "UppASD, classical Heisenberg Monte Carlo temperature scan with the model's ground state and spin waves (2 spins and 68 couplings per cell, supercells of some thousands of spins): 2.4 min on 2 vCPUs (AMD EPYC).", "Together these used 36 vCPU-minutes."]}}